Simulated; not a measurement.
{"formula": "SrIn2", "space_group": "P6_3/mmc", "property": "pair of antisites", "of": {"defect": "In and Sr on each other's sites", "ends_as": "another defect, in which an exchanged atom lies far from the site that it was given", "charge": 0}, "method": {"name": "r²SCAN supercell, relaxed in a fixed cell", "program": "dft", "known_error": "It wasn't checked against measurement; in our tests larger cells changed it by up to 0.52 eV, and may change it by more where the two atoms aren't neighbours or leave their sites."}, "notes": ["Two nearby atoms of unlike elements, from among In and Sr, were exchanged in a supercell of 48 atoms that repeats every 10.1 Å, and all atoms were relaxed in the fixed cell."], "caution": "The crystal's structure or ground state is in some doubt; see the notes after the results.", "structure": {"cell": {"a": 5.038, "c": 8.136}, "sites": [["Sr", "2b", 0, 0, 0.25], ["In", "4f", "1/3", "2/3", 0.0471]], "relaxed_in": "r²SCAN", "starting_structure": "a calculated one from the Materials Project"}, "values": {"energy_to_exchange_two_nearby_atoms_eV": 3.1}, "ground_state": {"method": "r²SCAN", "program": "dft", "energy_above_hull_meV_per_atom": 0, "magnetic_order": "none"}, "notes_on_the_results": {"notes": ["The cheapest pair that stays exchanged is In–Sr (3.78 Å), whose exchange takes 3.10 eV.", "The exchanged Sr ends 1.9 Å from the site that it was given, so the energy is that of what the swap turns into, and not of a plain pair of antisites. The distances that shorten by 0.4 Å or more, to under 3.6 Å, are 1 In–Sr from 4.83 to 3.23 Å, 1 In–Sr from 3.78 to 3.28 Å and 2 In–Sr from 5.00 to 3.43 Å. In all, 1 In and 1 Sr move by 0.7 to 1.9 Å.", "A learned potential (PET-OMat) gave DFT its first guess, and found no other low minimum by pushing the atoms around this pair, leaving aside any in which it goes back. In–Sr (3.34 Å) doesn't count, since on relaxing one of the two atoms goes back to its own site.", "The remaining notes are on the crystal's structure and ground state.", "Learned potentials relaxed some other structures of this formula and put them higher, and DFT didn't calculate them, so one may still be lower."]}, "run_times": {"this_property": ["The learned potential PET-OMat, relaxations of a supercell with an antisite pair (48 atoms, 2 defect positions): 50 s on 16 vCPUs (AMD EPYC).", "r²SCAN relaxation in a fixed cell, 3 runs (48 atoms, 18 k-points): from 54 s (5 steps) to 2.0 min (13 steps) on 16 vCPUs (AMD EPYC), summing to 4.0 min.", "r²SCAN single point, 2 runs (6 atoms): 6 s (144 k-points) and 16 s (1,152 k-points) on 4 vCPUs (AMD EPYC).", "r²SCAN single point (48 atoms, 144 k-points): 4.2 min on 16 vCPUs (AMD EPYC).", "Together these used 2.4 vCPU-hours.", "Its runs, timed or not, include those on the perfect crystal."]}}